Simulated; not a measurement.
{"material": "amorphous SiO₂/largely crystalline HfO₂ with an oxide layer of 75% W and 25% Ge", "family": "dipole layers between amorphous silica and largely crystalline hafnia", "design": {"dopant": "W", "codopant": "Ge", "share": 25}, "added_cations_1e14_per_cm2": {"Ge": 1.81, "W": 5.44}, "method": "Learned potentials made this structure. NEP89 quenched the two films, and PET-MAD relaxed them, and then, with every mass set to 25 u, melted the middle of the stack at 5000 K, held it at 3200 K for 4.5 ps, cooled it to 1400 K in 9 ps and then to 100 K, and relaxed it. r²SCAN at 500 eV (PAW, Γ point, dipole correction) then relaxed it for up to 12 steps, towards 0.12 eV/Å. Atoms tagged 0 stayed where the potentials put them, and those tagged 2 moved as one body. The undoped stacks' and crystalline oxides' values were calculated beforehand in the DFT code, with the same PAW files. A threshold shift is the vacuum step of a blank, which is the same stack with a layer of HfO₂, less this stack's.", "check_against_measurements": "This method missed its check: for six elements, differences between mean shifts were 0.32 V off, where 0.25 was allowed and predicting no change gives 0.44. That supports a large change's direction, and not its size. The other quantities are unchecked. No measured shift was compared for Ge. No measured shift was compared for W.", "limits": "There is no silicon channel, gate metal or fixed charge, and the layer was put at the interface by hand. The potentials have no explicit long-range electrostatics. PET-MAD's energies favour large dipoles more than r²SCAN's do, so it probably exaggerates differences between layers. The slab's free faces can set its gap. The melt's height is fixed by an assumed volume for each oxide, which the added thickness mostly repeats.", "note": "This is one small glass. Its step scatters from glass to glass by 0.6 to 1.2 V, depending on the layer, so only the mean of many is a prediction. A state's shares are as the DFT code divides it among the atoms, and another division would give other shares.", "zero_of_the_shifts": "The blank only adds HfO₂ to HfO₂, which should shift nothing, yet its vacuum step lies 0.26 ± 0.05 V from that of the stack with no layer, for an unknown cause. So the zero of these shifts is unsure by about that much, and those from the blank were mostly more negative than the measured ones.", "threshold_shift_of_all_cells_V": {"mean": -0.291, "standard_error": 0.09, "cells": 120, "mean_from_the_stack_with_no_layer": -0.028}, "r2SCAN": {"vacuum_step_hafnia_less_silica_eV": -1.232, "slab_gap_eV": 2.986, "highest_filled_state_shares": {"O": 0.95, "Si": 0.0, "Hf": 0.05, "Ge": 0.0, "W": 0.0}, "lowest_empty_state_shares": {"O": 0.39, "Si": 0.0, "Hf": 0.05, "Ge": 0.0, "W": 0.56}, "threshold_shift_V": -0.712, "largest_force_left_eV_per_angstrom": 0.107, "dopants": {"Ge": {"effective_coordination_number": 3.94, "oxygen_bond_angstrom": 1.751, "share_of_its_oxygens_on_Si": 0.38, "share_of_its_oxygens_on_Hf": 0.25}, "W": {"effective_coordination_number": 4.37, "oxygen_bond_angstrom": 1.83, "share_of_its_oxygens_on_Si": 0.07, "share_of_its_oxygens_on_Hf": 0.56}}, "Si_O_Si_bridges": 45, "oxygens_on_one_Si": 6, "O_O_bonds": 0}, "structure_from_the_learned_potentials": {"cell_angstrom": [10.5, 10.5, 30.0], "elements": "O O O O O Si Si O Si Si Si Si O O O O O O Si O O O Si O Si Si O Si Si O O O O O O Si O O O O Si O O O O Si Si Si O O O Si Si Si O O O O O O O Si O O O Si O O Si Si O O Hf Hf O Hf Hf O Hf O O O O O Hf O O O O Hf O O Hf Hf Hf Hf Hf O Hf O O Hf Hf O O O O O O O O Hf O O Hf O Hf O O O O O Hf O O Hf O O O O O Hf O O O O Hf O Hf O O O Hf O Ge O O O O O W O W W O O O O O O O O O O W W O W Ge O O O O O", "tags": "111000101010110100111100010011000101110011101011010100111101110001110000212121122211121111122121111122212111222222222221211111122122211121121222111111111111111111111111111111", "positions_angstrom": [[7.384, 0.578, 9.865], [1.287, 7.813, 9.655], [9.959, 8.358, 12.47], [3.056, 2.138, 5.177], [9.836, 2.84, 7.47], [6.588, 8.017, 8.426], [9.363, 6.88, 12.051], [6.633, 6.939, 7.222], [2.782, 8.24, 9.221], [5.746, 5.693, 6.734], [5.128, 4.098, 10.943], [9.728, 3.36, 5.915], [9.508, 9.574, 10.203], [3.556, 3.671, 15.878], [7.892, 8.933, 8.272], [2.525, 1.566, 11.394], [4.562, 0.267, 6.344], [6.863, 2.815, 7.41], [6.437, 6.766, 11.403], [0.38, 3.068, 12.304], [7.311, 2.098, 12.194], [6.494, 7.351, 9.891], [1.737, 2.535, 6.011], [1.404, 1.349, 7.087], [3.181, 6.99, 6.59], [0.58, 6.359, 9.827], [0.522, 5.616, 8.419], [4.098, 9.515, 7.211], [9.514, 9.78, 11.806], [3.386, 9.3, 13.073], [2.936, 9.624, 8.362], [5.341, 8.984, 8.1], [10.031, 4.957, 6.041], [0.079, 0.499, 12.05], [1.696, 6.51, 6.189], [0.853, 1.773, 11.335], [3.638, 8.446, 10.553], [2.781, 6.826, 12.447], [3.284, 7.019, 8.224], [5.412, 4.876, 8.096], [3.985, 1.508, 12.16], [0.473, 1.778, 9.696], [6.298, 5.125, 11.317], [1.871, 3.975, 6.779], [3.813, 4.999, 10.733], [6.883, 3.196, 5.815], [10.246, 4.133, 13.458], [2.632, 5.36, 11.804], [3.531, 8.483, 6.088], [2.704, 4.281, 13.04], [0.426, 2.668, 5.055], [3.774, 8.075, 12.125], [5.512, 3.273, 8.21], [0.095, 1.511, 8.042], [9.624, 6.617, 10.462], [7.777, 6.997, 12.242], [1.337, 5.36, 10.859], [9.971, 5.624, 12.851], [6.562, 4.777, 5.686], [5.252, 0.596, 11.586], [7.935, 10.128, 12.2], [8.53, 10.162, 9.076], [9.449, 0.382, 7.945], [4.343, 6.039, 6.01], [8.344, 2.953, 5.207], [6.917, 0.7, 11.447], [5.48, 3.012, 9.793], [5.295, 7.521, 12.244], [0.892, 5.282, 6.881], [4.426, 1.811, 5.968], [4.299, 2.592, 7.391], [5.72, 2.302, 5.12], [7.396, 1.733, 24.515], [0.428, 2.68, 20.819], [2.143, 0.59, 24.934], [0.094, 7.695, 20.899], [3.895, 1.74, 24.515], [1.403, 8.629, 17.418], [9.376, 0.057, 19.591], [2.14, 5.843, 24.942], [0.392, 2.993, 22.936], [9.143, 8.283, 24.884], [2.214, 4.175, 21.24], [8.594, 6.76, 20.743], [4.004, 2.86, 20.806], [5.647, 0.589, 24.938], [2.285, 1.609, 21.008], [3.266, 1.118, 16.443], [2.526, 9.474, 21.328], [7.416, 2.619, 20.795], [9.204, 4.12, 21.261], [0.39, 5.518, 23.128], [3.89, 6.993, 24.512], [2.189, 0.056, 19.705], [9.143, 9.651, 23.406], [3.764, 7.856, 20.822], [5.707, 0.01, 19.432], [5.614, 3.994, 21.298], [9.062, 5.011, 19.176], [7.156, 5.308, 15.651], [9.14, 5.841, 24.945], [0.392, 1.736, 24.515], [5.644, 9.654, 23.409], [1.972, 6.875, 21.123], [5.642, 5.845, 24.942], [10.409, 7.271, 15.734], [6.962, 8.136, 16.074], [0.522, 9.243, 19.821], [7.395, 0.268, 23.117], [5.642, 3.032, 24.889], [9.143, 3.028, 24.898], [2.142, 9.657, 23.406], [2.139, 8.284, 24.878], [0.392, 8.244, 22.925], [7.393, 6.99, 24.514], [0.392, 0.271, 23.12], [9.142, 4.4, 23.423], [7.402, 2.991, 22.936], [5.639, 8.286, 24.884], [3.731, 8.686, 16.003], [3.893, 8.245, 22.926], [9.258, 1.542, 21.053], [1.917, 5.33, 19.553], [7.073, 8.745, 19.312], [8.913, 9.245, 21.234], [3.303, 10.182, 14.865], [1.888, 5.874, 17.201], [7.397, 8.24, 22.928], [3.892, 5.518, 23.129], [5.555, 1.53, 20.801], [3.896, 0.271, 23.122], [5.642, 4.406, 23.42], [2.144, 3.031, 24.89], [7.691, 3.606, 19.177], [0.418, 3.907, 19.269], [5.648, 10.067, 14.671], [0.391, 6.992, 24.512], [5.665, 9.409, 21.239], [3.175, 7.546, 17.485], [9.141, 0.584, 24.936], [7.504, 0.856, 19.453], [7.394, 5.517, 23.128], [2.14, 4.404, 23.419], [3.894, 2.993, 22.933], [7.472, 2.488, 13.91], [5.742, 6.911, 21.01], [3.894, 1.183, 18.947], [9.621, 4.992, 17.225], [3.804, 9.066, 19.091], [0.2, 6.414, 19.39], [4.217, 3.849, 14.168], [5.909, 3.125, 14.419], [6.64, 6.482, 16.772], [3.899, 2.514, 17.423], [8.894, 9.478, 15.271], [3.7, 1.5, 13.755], [8.839, 3.518, 13.965], [7.69, 1.23, 15.103], [0.6, 4.505, 14.832], [0.536, 1.19, 19.251], [7.503, 6.23, 18.322], [3.339, 3.667, 18.848], [6.35, 10.423, 17.29], [1.194, 9.994, 15.195], [7.19, 7.937, 20.895], [0.021, 9.068, 16.23], [4.704, 3.064, 12.158], [7.059, 10.053, 15.713], [0.384, 5.584, 16.25], [9.618, 9.882, 17.62], [4.862, 6.379, 16.972], [4.74, 5.452, 14.144], [5.584, 2.572, 17.341], [3.548, 6.522, 19.254]]}, "structure_after_r2SCAN": {"cell_angstrom": [10.5, 10.5, 30.0], "elements": "O O O O O Si Si O Si Si Si Si O O O O O O Si O O O Si O Si Si O Si Si O O O O O O Si O O O O Si O O O O Si Si Si O O O Si Si Si O O O O O O O Si O O O Si O O Si Si O O Hf Hf O Hf Hf O Hf O O O O O Hf O O O O Hf O O Hf Hf Hf Hf Hf O Hf O O Hf Hf O O O O O O O O Hf O O Hf O Hf O O O O O Hf O O Hf O O O O O Hf O O O O Hf O Hf O O O Hf O Ge O O O O O W O W W O O O O O O O O O O W W O W Ge O O O O O", "tags": "111000101010110100111100010011000101110011101011010100111101110001110000212121122211121111122121111122212111222222222221211111122122211121121222111111111111111111111111111111", "positions_angstrom": [[7.455, 0.553, 9.855], [1.311, 7.801, 9.687], [10.043, 8.255, 12.417], [3.056, 2.138, 5.177], [9.836, 2.84, 7.47], [6.588, 8.017, 8.426], [9.403, 6.79, 12.031], [6.633, 6.939, 7.222], [2.791, 8.231, 9.209], [5.746, 5.693, 6.734], [5.196, 4.035, 10.921], [9.728, 3.36, 5.915], [9.566, 9.505, 10.165], [3.626, 3.416, 15.754], [7.892, 8.933, 8.272], [2.602, 1.456, 11.311], [4.562, 0.267, 6.344], [6.863, 2.815, 7.41], [6.499, 6.697, 11.378], [0.456, 2.976, 12.168], [7.387, 2.008, 12.171], [6.537, 7.318, 9.879], [1.737, 2.535, 6.011], [1.404, 1.349, 7.087], [3.181, 6.99, 6.59], [0.616, 6.337, 9.829], [0.522, 5.616, 8.419], [4.098, 9.515, 7.211], [9.593, 9.685, 11.772], [3.449, 9.275, 12.87], [2.936, 9.624, 8.362], [5.341, 8.984, 8.1], [10.031, 4.957, 6.041], [0.171, 0.396, 11.999], [1.696, 6.51, 6.189], [0.932, 1.665, 11.269], [3.742, 8.334, 10.475], [2.852, 6.75, 12.419], [3.284, 7.019, 8.224], [5.412, 4.876, 8.096], [4.056, 1.377, 12.081], [0.515, 1.726, 9.659], [6.373, 5.055, 11.286], [1.871, 3.975, 6.779], [3.891, 4.94, 10.693], [6.883, 3.196, 5.815], [10.323, 3.992, 13.332], [2.704, 5.288, 11.759], [3.531, 8.483, 6.088], [2.788, 4.166, 12.944], [0.426, 2.668, 5.055], [3.847, 7.979, 12.044], [5.512, 3.273, 8.21], [0.095, 1.511, 8.042], [9.649, 6.546, 10.442], [7.825, 6.943, 12.235], [1.402, 5.327, 10.826], [9.975, 5.494, 12.791], [6.562, 4.777, 5.686], [5.337, 0.5, 11.518], [8.015, 10.037, 12.164], [8.573, 10.128, 9.071], [9.449, 0.382, 7.945], [4.343, 6.039, 6.01], [8.344, 2.953, 5.207], [6.998, 0.619, 11.429], [5.535, 2.956, 9.771], [5.351, 7.421, 12.229], [0.892, 5.282, 6.881], [4.426, 1.811, 5.968], [4.299, 2.592, 7.391], [5.72, 2.302, 5.12], [7.57, 1.276, 24.207], [0.61, 2.285, 20.502], [2.317, 0.133, 24.626], [0.282, 7.305, 20.591], [4.069, 1.283, 24.206], [1.575, 8.406, 17.129], [9.536, -0.329, 19.331], [2.314, 5.386, 24.634], [0.566, 2.536, 22.628], [9.317, 7.826, 24.576], [2.374, 3.756, 20.95], [8.782, 6.335, 20.471], [4.187, 2.422, 20.524], [5.822, 0.133, 24.63], [2.438, 1.19, 20.717], [3.31, 0.818, 16.313], [2.697, 9.058, 21.001], [7.594, 2.21, 20.486], [9.391, 3.7, 20.949], [0.564, 5.062, 22.82], [4.065, 6.536, 24.204], [2.351, -0.324, 19.392], [9.318, 9.194, 23.097], [3.951, 7.476, 20.515], [5.886, -0.378, 19.154], [5.79, 3.564, 20.987], [9.24, 4.612, 18.889], [7.313, 5.067, 15.357], [9.315, 5.384, 24.637], [0.566, 1.279, 24.207], [5.818, 9.198, 23.101], [2.154, 6.467, 20.837], [5.817, 5.389, 24.633], [10.507, 7.01, 15.519], [7.249, 7.877, 15.842], [0.687, 8.866, 19.531], [7.569, -0.189, 22.809], [5.816, 2.575, 24.581], [9.318, 2.571, 24.589], [2.316, 9.2, 23.098], [2.314, 7.828, 24.57], [0.566, 7.788, 22.617], [7.568, 6.534, 24.206], [0.566, -0.185, 22.811], [9.316, 3.944, 23.114], [7.576, 2.534, 22.628], [5.813, 7.829, 24.576], [3.89, 8.435, 15.703], [4.068, 7.788, 22.618], [9.439, 1.132, 20.776], [2.103, 4.967, 19.287], [7.249, 8.345, 19.012], [9.077, 8.816, 20.932], [3.358, 9.991, 14.715], [2.057, 5.628, 16.922], [7.572, 7.783, 22.62], [4.066, 5.061, 22.821], [5.749, 1.094, 20.559], [4.07, -0.186, 22.814], [5.817, 3.949, 23.112], [2.319, 2.574, 24.581], [7.881, 3.206, 18.867], [0.616, 3.531, 18.958], [5.88, 9.808, 14.382], [0.565, 6.536, 24.203], [5.832, 8.962, 20.94], [3.353, 7.282, 17.194], [9.316, 0.128, 24.627], [7.677, 0.476, 19.166], [7.569, 5.06, 22.82], [2.314, 3.947, 23.11], [4.069, 2.536, 22.624], [7.578, 2.357, 13.89], [5.924, 6.47, 20.666], [4.093, 0.876, 18.737], [9.786, 4.647, 16.942], [3.998, 8.73, 18.773], [0.374, 6.036, 19.089], [4.298, 3.681, 14.057], [5.986, 2.946, 14.347], [6.86, 6.231, 16.514], [4.049, 2.211, 17.212], [9.08, 9.295, 14.94], [3.784, 1.371, 13.673], [8.976, 3.335, 13.921], [7.823, 1.059, 15.026], [0.79, 4.319, 14.614], [0.693, 0.802, 18.941], [7.706, 5.881, 18.058], [3.535, 3.353, 18.624], [6.442, 10.091, 17.034], [1.308, 9.758, 14.922], [7.368, 7.495, 20.579], [0.149, 8.806, 15.964], [4.771, 2.956, 12.096], [7.238, 9.808, 15.467], [0.541, 5.341, 16.035], [9.7, 9.521, 17.355], [5.084, 6.183, 16.735], [4.83, 5.284, 14.08], [5.732, 2.246, 17.054], [3.7, 6.196, 18.94]]}, "run_times": ["melt and quench of 2 cells with the learned potential PET-MAD, 64 runs (174 atoms): 2,269 to 6,109 s each on 4 vCPUs (AMD EPYC, Intel Xeon).", "r²SCAN relaxation, 127 runs (174 atoms): 127 to 1,361 s each on 16 vCPUs (AMD EPYC, Intel Xeon).", "HSE06 single point, 4 runs (174 atoms): 421 to 807 s each on 16 vCPUs (AMD EPYC, Intel Xeon)."]}